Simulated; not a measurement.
{"formula": "Sr2GaNbO6", "space_group": "I4/m", "property": "Raman spectrum", "method": {"name": "harmonic modes at Γ, from force constants, Born charges and Raman tensors by perturbation theory in r²SCAN, with Placzek's formula for a powder's areas at 532 nm and 300 K, off resonance", "program": "The DFT code, with our own scripts for the modes, their symmetries and their areas", "known_error": "In our tests on 40 insulators, half of 110 measured Raman lines were met within 1.4%, and nine in ten within 7%; the line of largest area was the one that is measured strongest in 8 of 10 crystals (whose spectra we took from memory), and no efficiency was set against a measured one."}, "notes": ["Strongest means of largest area. Widths aren't calculated, and a narrow line may stand taller.", "Only a few kinds of bond are examined in naming a mode's motion, so it may also stretch others.", "The remaining notes are on the crystal's structure and ground state.", "In a wide-gap oxide of Ti, V, Nb, Ta, Mo or W, the gap in r²SCAN is typically 0 to 15% below the measured edge of absorption, by our tests."], "caution": "Some of these results are doubtful; see the notes after them.", "values": {"lines_allowed_by_symmetry": 9, "strongest_line_cm-1": 834, "strongest_line_percent_of_area": 36, "strongest_line_efficiency_1e-9_per_cm_per_sr": 120, "total_efficiency_1e-9_per_cm_per_sr": 330, "lines": [{"frequency_cm-1": 21, "symmetry": "Eg", "area_percent_of_strongest": null, "kinetic_energy_and_motion": "O 98%"}, {"frequency_cm-1": 137, "symmetry": "Eg", "area_percent_of_strongest": 32, "kinetic_energy_and_motion": "Sr 98%"}, {"frequency_cm-1": 139, "symmetry": "Ag", "area_percent_of_strongest": 23, "kinetic_energy_and_motion": "O 100%"}, {"frequency_cm-1": 142, "symmetry": "Bg", "area_percent_of_strongest": 19, "kinetic_energy_and_motion": "Sr 100%"}, {"frequency_cm-1": 435, "symmetry": "Bg", "area_percent_of_strongest": 31, "kinetic_energy_and_motion": "O 100%"}, {"frequency_cm-1": 435, "symmetry": "Eg", "area_percent_of_strongest": 51, "kinetic_energy_and_motion": "O 100%"}, {"frequency_cm-1": 533, "symmetry": "Ag", "area_percent_of_strongest": 10, "kinetic_energy_and_motion": "O 100%; stretches Nb–O and Ga–O"}, {"frequency_cm-1": 534, "symmetry": "Bg", "area_percent_of_strongest": 9, "kinetic_energy_and_motion": "O 100%; stretches Nb–O and Ga–O"}, {"frequency_cm-1": 834, "symmetry": "Ag", "area_percent_of_strongest": 100, "kinetic_energy_and_motion": "O 100%; stretches Nb–O and Ga–O"}], "optical_modes_by_where_symmetry_allows_them": {"Raman": "3Ag + 3Bg + 3Eg", "infrared": "4Au + 5Eu", "neither Raman nor infrared": "Bu"}, "mean_electronic_permittivity": 4.39}, "structure": {"cell": {"a": 5.562, "c": 7.929}, "sites": [["Sr", "4d", 0, 0.5, 0.25], ["Ga", "2a", 0, 0, 0], ["Nb", "2b", 0, 0, 0.5], ["O", "4e", 0, 0, 0.2501], ["O", "8h", 0.2218, 0.2779, 0]], "relaxed_in": "r²SCAN", "starting_structure": "a calculated one from the Materials Cloud three-dimensional crystals database, as copied in the data set Massive Atomic Diversity"}, "ground_state": {"method": "r²SCAN", "program": "dft", "energy_above_hull_meV_per_atom": 0, "magnetic_order": "none"}, "notes_on_the_results": {"notes": ["Its lines under 50 cm⁻¹ aren't counted among the strongest, in the shares or in the efficiencies. They lie close to the laser's own line, and their areas go nearly as the inverse square of an unsure frequency. As calculated, and in percent of the strongest line above 50 cm⁻¹, the area is 182 at 21 cm⁻¹.", "In the vibration at 834 cm⁻¹, with the largest move of an atom taken as 0.1 Å, the first-order changes of length include +0.10 Å for Ga–O (1.98 Å long) and −0.10 Å for Nb–O (1.98 Å long).", "For the three strongest lines above 50 cm⁻¹, the sites with at least 15% of the kinetic energy are: O2 (67%) and O1 (33%) in the Ag line at 834 cm⁻¹; O2 (52%) and O1 (48%) in the Eg line at 435 cm⁻¹; Sr (98%) in the Eg line at 137 cm⁻¹. An element's sites are numbered in the structure's order.", "In its harmonic spectrum, by frozen waves, a mode at Γ or on the zone's boundary is too soft, beside the calculation's noise, to be sure of its frequency or that it's real."]}, "run_times": {"this_property": ["r²SCAN DFPT Γ-point phonons, permittivity and Born charges with their ground state (10 atoms, 4×4×4 k-mesh, further k-points of its own for the field's response): 14 s on 16 vCPUs (AMD EPYC).", "r²SCAN DFPT Raman tensors and χ⁽²⁾ with their ground state (10 atoms, 3×3×3 k-mesh, 4×4×4 k-mesh for the density and further k-points of its own for the field's response): 52 s on 16 vCPUs (AMD EPYC).", "Together these used 18 vCPU-minutes."]}}